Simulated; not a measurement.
{"step": "Si–H–Si → Si–Si + H on a nearby anion, in a cell of charge +1", "site": "a vacancy of O", "place": "2.5 Å into the amorphous SiO₂ from interface 1, monolayer MoS₂ under amorphous SiO₂", "stack": "amorphous SiO₂ on monolayer MoS₂", "series": ["the reactions of one O vacancy (at O149, a vacancy of O) in a stack of amorphous SiO₂ on monolayer MoS₂, by the reagent", "the step Si–H–Si → Si–Si + H on a nearby anion, in a cell of charge +1, at the O vacancy of amorphous SiO₂ in a stack of amorphous SiO₂ on monolayer MoS₂, by its depth at interface 1, monolayer MoS₂ under amorphous SiO₂"], "model": "The clean cell has 183 atoms and is 12.7 × 11.0 Å in the plane. It repeats 6 Å of monolayer MoS₂ and 16 Å of amorphous SiO₂, with no vacuum. The periodic stack alternates unstrained monolayer MoS₂ with amorphous SiO₂, whose outermost O atoms are 14 Å apart, across van der Waals gaps. The oxide's faces have 2.9 hydroxyl groups per nm². The oxide was melted and quenched alone, between flat walls, on the learned potential NEP89, and then annealed on the learned potential PET-MAD, while a restraint kept the film from polarising along the normal. This one was chosen from 8 that r²SCAN+rVV10 relaxed, by their energies, gaps, built-in fields and odd coordinations. r²SCAN+rVV10 aged it by keeping whichever of 84 local disturbances lowered it, and relaxed its atoms and its period. It is one model of many possible local structures.", "method": "Plane-wave PAW DFT in our DFT code, with waves that fade out about a cutoff of 510 eV and end at 561, the one k-point (¼, ¼, ¼) and 0.01 eV of Gaussian smearing. A model of springs sketched routes for this step, with its possible partners and the sides from which they meet. A learned potential followed those, and proposed 4 routes. The meta-GGA r²SCAN took a single point at each one's top, and relaxed the ends of each, with all atoms free in a fixed lattice. It ran a climbing-image nudged elastic band of five inner images on 3 of them, and the one with about the lowest top is given, with a preference for the named bonds and for low ends. The screened hybrid HSE06 then relaxed that route's ends and band again. The values in the double range-separated hybrid HISS are single points on HSE06's structures. In this stack r²SCAN has rVV10 and HSE06 has D3(BJ), and the others have no dispersion. A charge's periodic images are removed by this study's own solution of Komsa and Pasquarello's model for layered dielectrics. A band edge is the bulk's in the same functional, lined up by the potential in its layer. In the model that corrects for periodic images, the sheet has its bulk crystal's permittivities over one layer's spacing, and a further 0.6 Å of vacuum, with smoothed edges, parts it from the insulator on each side. That width was fitted to the far atoms' potentials in 58 charged states of such stacks with glasses, and in five with h-BN. Every functional's start, top and end were solved with a search for lower electronic states. This is one step at one site of one model, and another mechanism can be lower. The energies have no vibrations, tunnelling or temperature.", "known_errors": "Against 10 measured activation energies of H₂'s reaction with dangling bonds and of the H's loss, with zero-point terms, HSE06 was 0.35 eV off on average (16% of their size). That missed our marks, but beat predicting no change between like cases. The others' mean misses were: HISS 0.36 eV (17%), r²SCAN 0.39 eV (18%). At the Si and Ge of a channel, its barriers counted from H₂ in the gas were on average 0.33 eV too low (21%), and its energies to free an H atom 0.48 eV too high (18%). Some of the measured barriers count from H₂ dissolved in the oxide, which could move that first error by 0.1 eV (6%) either way. Those are all in Si, SiGe, SiC or SiO₂, and no other material's, passivant's or step's energy was checked. In 162 cases drawn at random, a wider search from another seed found a top over 0.1 eV lower in r²SCAN for 11, by up to 1.05 eV (65% of its barrier). In 124 cases, VASP's r²SCAN barrier on the same structures differed by 0.01 eV on average (0.9%).", "notes": ["In r²SCAN an atom over 5 Å away moves by over 0.4 Å between the ends, so the energies may include a change in the stack itself.", "In r²SCAN another route's end, with the products placed otherwise, lies 0.06 eV under this one's, so the barrier from there is that much higher."], "conventions": "The reaction energy is the end's less the start's. Each is this route's own local minimum, with the reactants or the products side by side, and their lowest form can lie well under it. Atoms keep their numbers in the clean stack, but for added ones and the site's own H, which follow those, and z runs across the layers. Each near atom is given in one periodic image, so a bond may cross the cell's edge. An IAO charge is an atom's charge in our DFT code's intrinsic atomic orbitals. This thin cell's gap is wider than the bulk's, so it can hold a carrier on atoms that it would leave in a thick layer.", "bonds_in_HSE06": {"broken": ["Si71–H184", "Si75–H184"], "formed": ["Si71–Si75", "O141–H184"]}, "barrier_eV": {"HSE06": 2.79, "HISS": 3.04, "r²SCAN": 2.79}, "reverse_barrier_eV": {"HSE06": 2.16, "HISS": 2.37, "r²SCAN": 2.03}, "reaction_energy_eV": {"HSE06": 0.64, "HISS": 0.67, "r²SCAN": 0.76}, "agreement_of_the_functionals": {"spread_of_the_barrier": "0.25 eV, or 9% of HSE06's barrier", "all_give_the_reaction_energy_one_sign": true}, "paths": {"HSE06": {"distance_along_it_angstrom": [0.0, 0.97, 2.17, 3.26, 4.13, 5.0, 6.28], "uncorrected_energy_eV": [0.0, 0.15, 2.77, 0.86, 0.7, 0.63, 0.6], "lengths_angstrom": {"Si71–Si75": [2.94, 2.9, 2.65, 2.39, 2.37, 2.36, 2.36], "Si71–H184": [1.64, 1.62, 1.65, 2.32, 2.45, 2.5, 2.47], "Si75–H184": [1.73, 1.68, 1.89, 2.71, 3.28, 3.74, 3.82], "O141–H184": [2.47, 2.38, 1.33, 0.97, 0.97, 0.97, 0.98]}}, "r²SCAN": {"distance_along_it_angstrom": [0.0, 1.03, 2.31, 3.4, 4.34, 5.38, 6.34], "uncorrected_energy_eV": [0.0, 0.12, 2.76, 0.97, 0.81, 0.73, 0.72], "lengths_angstrom": {"Si71–Si75": [2.95, 2.92, 2.65, 2.41, 2.37, 2.37, 2.36], "Si71–H184": [1.65, 1.63, 1.66, 2.33, 2.47, 2.5, 2.47], "Si75–H184": [1.73, 1.69, 1.91, 2.74, 3.34, 3.79, 3.83], "O141–H184": [2.47, 2.4, 1.34, 0.98, 0.97, 0.98, 0.98]}}}, "hydrogen's_vibrations_in_r²SCAN": {"moving_atoms_with_all_others_held": ["H184"], "harmonic_modes_per_cm": {"start": [898, 1219, 1545], "top": ["1333i", 1127, 1696], "end": [587, 1025, 3394]}, "zero_point_energy_to_add_eV": {"barrier": {"H": -0.052, "D": -0.037}, "reverse_barrier": {"H": -0.135, "D": -0.096}, "reaction_energy": {"H": 0.083, "D": 0.059}}}, "rates": {"about": "Estimates as (kT/h) exp(−barrier/kT), with any zero-point term above, and with no entropy or tunnelling. They are for atoms that already lie as at that end, so the supply of a reactant isn't in them. A barrier under 0.15 eV has none, nor has a path with no top between its ends, or an end that is held or that lies over a dip. The isotope ratio is from the harmonic partition functions of the modes above. An error of 0.1 eV is a factor of 18 at 125 °C, and of 6 at 400 °C.", "forward at 125 °C": {"log10_per_second": {"HSE06": -21.7, "HISS": -24.9, "r²SCAN": -21.7}, "spread_in_decades": 3.2, "rate_over_that_with_D_for_every_moving_H": 1.7}, "forward at 400 °C": {"log10_per_second": {"HSE06": -7.4, "HISS": -9.2, "r²SCAN": -7.4}, "spread_in_decades": 1.8, "rate_over_that_with_D_for_every_moving_H": 1.5}, "reverse at 125 °C": {"log10_per_second": {"HSE06": -12.7, "HISS": -15.4, "r²SCAN": -11.1}, "spread_in_decades": 4.3, "rate_over_that_with_D_for_every_moving_H": 3.6}, "reverse at 400 °C": {"log10_per_second": {"HSE06": -2.0, "HISS": -3.6, "r²SCAN": -1.0}, "spread_in_decades": 2.6, "rate_over_that_with_D_for_every_moving_H": 2.3}}, "electrons_in_HSE06": {"gap of monolayer MoS₂, eV": 2.12, "start": {"iao_charges": {"H184": -0.23, "Si71": 1.73, "Si75": 1.75, "O141": -0.9}}, "top": {"iao_charges": {"H184": 0.22, "Si71": 1.5, "Si75": 1.51, "O141": -0.83}}, "end": {"iao_charges": {"H184": 0.45, "Si71": 1.32, "Si75": 1.46, "O141": -0.75}, "localised orbitals over the valence edge of monolayer MoS₂": [{"eV": -3.21, "spin": "both", "filling": 1.0, "largest_shares": {"Si71": 0.2, "Si75": 0.14, "O98": 0.09, "O136": 0.09}}]}}, "ends_in_HSE06": {"start": [{"atom": "H184", "bonds_angstrom": {"Si71": 1.64, "Si75": 1.734}, "bond_angles_degrees": [121.0]}, {"atom": "Si71", "bonds_angstrom": {"O106": 1.58, "O136": 1.592, "O141": 1.611, "H184": 1.64}, "bond_angles_degrees": [99.0, 101.1, 109.9, 113.4, 114.3, 116.7]}, {"atom": "Si75", "bonds_angstrom": {"O163": 1.565, "O124": 1.583, "O98": 1.595, "H184": 1.734}, "bond_angles_degrees": [99.5, 101.9, 103.2, 110.3, 112.8, 124.9]}, {"atom": "O141", "bonds_angstrom": {"Si71": 1.611, "Si53": 1.648}, "bond_angles_degrees": [115.5]}], "end": [{"atom": "H184", "bonds_angstrom": {"O141": 0.976}}, {"atom": "Si71", "bonds_angstrom": {"O106": 1.598, "O136": 1.621, "O141": 1.834, "Si75": 2.359}, "bond_angles_degrees": [86.1, 99.1, 103.5, 103.8, 113.0, 140.4]}, {"atom": "Si75", "bonds_angstrom": {"O163": 1.593, "O124": 1.614, "O98": 1.656, "Si71": 2.359}, "bond_angles_degrees": [84.9, 106.1, 107.5, 110.4, 117.1, 125.3]}, {"atom": "O141", "bonds_angstrom": {"H184": 0.976, "Si53": 1.74, "Si71": 1.834}, "bond_angles_degrees": [109.2, 119.8, 123.3]}]}, "near_atoms_in_HSE06_angstrom": {"start": {"H184": [0.05, 1.41, -0.39], "O141": [0.3, -0.42, 1.26], "Si71": [1.0, 0.98, 0.88], "Si75": [-1.67, 1.23, -0.32], "O163": [-1.9, -0.09, -1.12], "Si53": [-1.15, -0.29, 2.04], "O98": [-1.84, 0.97, 1.25], "O106": [2.5, 0.82, 0.4], "O136": [0.7, 2.17, 1.9], "H178": [-2.21, -0.29, -2.01], "O100": [-2.11, -1.57, 1.96], "O124": [-2.2, 2.66, -0.76], "O132": [-0.79, 0.12, 3.55], "Si67": [4.0, 0.48, 1.03], "Si56": [0.02, 3.61, 2.28], "O156": [-1.23, 3.86, 1.3], "S4": [-1.22, 1.59, -3.86], "Si78": [0.29, -0.69, 4.45], "O112": [1.79, -0.19, 4.18], "Si60": [-2.39, 4.0, 0.19], "O117": [2.88, -2.21, 2.86], "O134": [3.81, 0.17, 2.6], "O165": [0.18, -2.26, 4.07], "Si74": [3.18, -0.85, 3.67], "O152": [-3.9, 4.02, 0.73], "Si50": [3.98, -3.37, 2.6]}, "top, those over 0.1 Å from the start": {"H184": [0.0, 0.0, 0.0], "Si71": [0.99, 1.05, 0.8], "Si75": [-1.39, 1.23, -0.34], "O163": [-1.62, -0.03, -1.28], "H178": [-2.36, -0.34, -1.81], "O124": [-1.97, 2.66, -0.76], "O152": [-3.83, 3.96, 0.68]}, "end, those over 0.1 Å from the start": {"H184": [0.99, -1.32, 1.68], "O141": [0.34, -0.64, 1.38], "Si71": [0.94, 0.98, 0.76], "Si75": [-1.15, 1.14, -0.33], "O163": [-1.25, -0.07, -1.35], "Si53": [-1.23, -0.44, 2.1], "O98": [-1.78, 0.71, 1.14], "O106": [2.46, 0.59, 0.45], "O136": [0.78, 1.96, 2.04], "H178": [-2.03, -0.33, -1.86], "O100": [-2.11, -1.76, 2.07], "O124": [-1.88, 2.52, -0.74], "Si56": [0.11, 3.42, 2.37], "O156": [-1.16, 3.65, 1.42], "S4": [-1.26, 1.73, -3.91], "Si60": [-2.21, 3.83, 0.2], "O117": [2.85, -1.98, 2.74], "O134": [3.83, 0.35, 2.73], "Si74": [3.17, -0.72, 3.73], "O152": [-3.74, 3.87, 0.7], "Si50": [3.8, -3.29, 2.57]}}, "other_routes_in_r²SCAN": ["Its top lies 0.03 eV over the given one's.", "Its top lies 0.09 eV over the given one's."], "run_times": ["r²SCAN relaxation in our DFT code (183 atoms): 63 s on 16 vCPUs (AMD EPYC).", "r²SCAN single point with a search for lower states in our DFT code, 4 runs (183 atoms): 199 to 566 s each on 16 vCPUs (AMD EPYC, Intel Xeon).", "sketches of the reaction's routes from a model of springs: 6 s on 2 vCPUs (Intel Xeon).", "searches for saddles and their ends with a learned potential, and not DFT (183 atoms): 32 s on one shared H100.", "r²SCAN single point in our DFT code, 4 runs (183 atoms): 27 to 97 s each on 16 vCPUs (AMD EPYC, Intel Xeon).", "r²SCAN relaxation of a reaction's end in our DFT code, 8 runs (183 atoms): 99 to 825 s each on 16 vCPUs (AMD EPYC 9755, AMD EPYC 9R45, Intel Xeon, Intel Xeon 6975P-C).", "r²SCAN elastic band in our DFT code, 3 runs (183 atoms): 808 to 7,110 s each on 16 vCPUs (Intel Xeon).", "HSE06 relaxation in our DFT code (183 atoms): 453 s on 16 vCPUs (AMD EPYC).", "HSE06 single point with a search for lower states in our DFT code, 4 runs (183 atoms): 909 to 2,110 s each on 16 vCPUs (AMD EPYC, AMD EPYC 9R45, Intel Xeon).", "HSE06 relaxation of a reaction's end in our DFT code, 2 runs (183 atoms): 313 to 364 s each on 16 vCPUs (AMD EPYC, Intel Xeon).", "HSE06 elastic band in our DFT code (183 atoms): 3,027 s on 16 vCPUs (AMD EPYC).", "HISS single point with a search for lower states in our DFT code, 4 runs (183 atoms): 1,029 to 2,030 s each on 16 vCPUs (AMD EPYC, Intel Xeon).", "r²SCAN displacements of hydrogen in our DFT code, 3 runs (183 atoms): 97 to 316 s each on 16 vCPUs (AMD EPYC, Intel Xeon)."]}